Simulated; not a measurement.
{"series": "a molecule that passivates one dangling bond and frees an H atom (at H125, a dangling bond on Si, backed by two Si and one Ge) in a stack of SiO₂ on strained Si₀.₇₅Ge₀.₂₅(110), by the molecule", "what_changes": "the molecule", "about": "These values are gathered from the members' own records, and the series may have further members that aren't given here. A pair of members is compared in the methods that have both. The methods disagree on it if two put it in opposite orders, each by more than any stated margin, and it's otherwise too close to tell if one is within that margin. Signs are counted likewise. A percentage is null where the mean size is within the margin. Agreement between methods doesn't show that they're right.", "quantities": [{"quantity": "the barrier from the start, in eV", "methods_and_checks": ["Plane-wave PAW DFT, with waves that fade out about a cutoff of 510 eV and end at 561, the one k-point (¼, ¼, ¼) and 0.01 eV of Gaussian smearing. A learned potential proposed each route, and r²SCAN and HSE06 each relaxed its ends and its elastic band, unless a member's note says otherwise. The other hybrids are single points on HSE06's path, and the other functionals on r²SCAN's. Each member has its own lowest route, so the partner atoms can differ, as well as what the series changes. A route has a start and an end. Each is this route's own local minimum, with the reactants or the products side by side, and their lowest form can lie well under it. A site alone was relaxed once from the clean stack's structure, with no search for lower forms. Against 10 measured activation energies of H₂'s reaction with dangling bonds and of the H's loss, with zero-point terms, HSE06 was 0.35 eV off on average (16% of their size). That missed our marks, but beat predicting no change between like cases. The others' mean misses were: HISS 0.36 eV (17%), r²SCAN 0.39 eV (18%). At the Si and Ge of a channel, its barriers counted from H₂ in the gas were on average 0.33 eV too low (21%), and its energies to free an H atom 0.48 eV too high (18%). Some of the measured barriers count from H₂ dissolved in the oxide, which could move that first error by 0.1 eV (6%) either way. Those are all in Si, SiGe, SiC or SiO₂, and no other material's, passivant's or step's energy was checked."], "members": [{"member": "HF", "note": "In HSE06 and r²SCAN the H that is given off ends bonded to Si1, and not as a free atom.", "HSE06": 1.41, "HISS": 1.57, "LC-ωPBE": 1.63, "r²SCAN": 1.33, "r²SCAN+rVV10": 1.33, "RPBE": 1.27}, {"member": "H₂", "note": "In HSE06 and r²SCAN the H that is given off ends bonded to Si7, and not as a free atom.", "HSE06": 0.99, "HISS": 1.17, "LC-ωPBE": 1.26, "r²SCAN": 0.96, "r²SCAN+rVV10": 0.97, "RPBE": 0.87}], "agreement": {"margin": 0.05, "all methods": {"on_each_member's_sign": {"agree": 2, "disagree": 0}, "on_each_pair's_order": {"agree": 1, "disagree": 0}}, "HISS against HSE06": {"on_each_member's_sign": {"agree": 2, "disagree": 0}, "on_each_pair's_order": {"agree": 1, "disagree": 0}, "mean_difference": 0.17, "mean_absolute_difference_as_percent_of_the_mean_size": 14.2, "mean_absolute_difference_in_changes_between_members_as_percent_of_their_mean_size": 4.8}, "LC-ωPBE against HSE06": {"on_each_member's_sign": {"agree": 2, "disagree": 0}, "on_each_pair's_order": {"agree": 1, "disagree": 0}, "mean_difference": 0.245, "mean_absolute_difference_as_percent_of_the_mean_size": 20.4, "mean_absolute_difference_in_changes_between_members_as_percent_of_their_mean_size": 11.9}, "r²SCAN against HSE06": {"on_each_member's_sign": {"agree": 2, "disagree": 0}, "on_each_pair's_order": {"agree": 1, "disagree": 0}, "mean_difference": -0.055, "mean_absolute_difference_as_percent_of_the_mean_size": 4.6, "mean_absolute_difference_in_changes_between_members_as_percent_of_their_mean_size": 11.9}, "r²SCAN+rVV10 against HSE06": {"on_each_member's_sign": {"agree": 2, "disagree": 0}, "on_each_pair's_order": {"agree": 1, "disagree": 0}, "mean_difference": -0.05, "mean_absolute_difference_as_percent_of_the_mean_size": 4.2, "mean_absolute_difference_in_changes_between_members_as_percent_of_their_mean_size": 14.3}, "RPBE against HSE06": {"on_each_member's_sign": {"agree": 2, "disagree": 0}, "on_each_pair's_order": {"agree": 1, "disagree": 0}, "mean_difference": -0.13, "mean_absolute_difference_as_percent_of_the_mean_size": 10.8, "mean_absolute_difference_in_changes_between_members_as_percent_of_their_mean_size": 4.8}}}, {"quantity": "the reverse barrier, in eV", "methods_and_checks": ["Plane-wave PAW DFT, with waves that fade out about a cutoff of 510 eV and end at 561, the one k-point (¼, ¼, ¼) and 0.01 eV of Gaussian smearing. A learned potential proposed each route, and r²SCAN and HSE06 each relaxed its ends and its elastic band, unless a member's note says otherwise. The other hybrids are single points on HSE06's path, and the other functionals on r²SCAN's. Each member has its own lowest route, so the partner atoms can differ, as well as what the series changes. A route has a start and an end. Each is this route's own local minimum, with the reactants or the products side by side, and their lowest form can lie well under it. A site alone was relaxed once from the clean stack's structure, with no search for lower forms. Against 10 measured activation energies of H₂'s reaction with dangling bonds and of the H's loss, with zero-point terms, HSE06 was 0.35 eV off on average (16% of their size). That missed our marks, but beat predicting no change between like cases. The others' mean misses were: HISS 0.36 eV (17%), r²SCAN 0.39 eV (18%). At the Si and Ge of a channel, its barriers counted from H₂ in the gas were on average 0.33 eV too low (21%), and its energies to free an H atom 0.48 eV too high (18%). Some of the measured barriers count from H₂ dissolved in the oxide, which could move that first error by 0.1 eV (6%) either way. Those are all in Si, SiGe, SiC or SiO₂, and no other material's, passivant's or step's energy was checked."], "members": [{"member": "HF", "note": "In HSE06 and r²SCAN the H that is given off ends bonded to Si1, and not as a free atom.", "HSE06": 1.24, "HISS": 1.4, "LC-ωPBE": 1.47, "r²SCAN": 1.31, "r²SCAN+rVV10": 1.29, "RPBE": 1.12}, {"member": "H₂", "note": "In HSE06 and r²SCAN the H that is given off ends bonded to Si7, and not as a free atom.", "HSE06": 0.35, "HISS": 0.46, "LC-ωPBE": 0.55, "r²SCAN": 0.31, "r²SCAN+rVV10": 0.31, "RPBE": 0.26}, {"member": "H₂O", "note": "In HSE06 and r²SCAN the step between the relaxed ends differs from its name, as Si2–O232 is bonded at both ends. In HSE06 and r²SCAN the H that is given off ends bonded to Si7, and not as a free atom. In HSE06 the program warned that an end may lie above its minimum, which would make the barrier from it too low.", "HSE06": 0.42, "HISS": 0.53, "LC-ωPBE": 0.46, "r²SCAN": 0.45, "r²SCAN+rVV10": 0.44, "RPBE": 0.33}], "agreement": {"margin": 0.05, "all methods": {"on_each_member's_sign": {"agree": 3, "disagree": 0}, "on_each_pair's_order": {"agree": 2, "disagree": 1}}, "HISS against HSE06": {"on_each_member's_sign": {"agree": 3, "disagree": 0}, "on_each_pair's_order": {"agree": 3, "disagree": 0}, "mean_difference": 0.127, "mean_absolute_difference_as_percent_of_the_mean_size": 18.9, "mean_absolute_difference_in_changes_between_members_as_percent_of_their_mean_size": 5.6}, "LC-ωPBE against HSE06": {"on_each_member's_sign": {"agree": 3, "disagree": 0}, "on_each_pair's_order": {"agree": 2, "disagree": 1}, "mean_difference": 0.157, "mean_absolute_difference_as_percent_of_the_mean_size": 23.4, "mean_absolute_difference_in_changes_between_members_as_percent_of_their_mean_size": 21.3}, "r²SCAN against HSE06": {"on_each_member's_sign": {"agree": 3, "disagree": 0}, "on_each_pair's_order": {"agree": 3, "disagree": 0}, "mean_difference": 0.02, "mean_absolute_difference_as_percent_of_the_mean_size": 7.0, "mean_absolute_difference_in_changes_between_members_as_percent_of_their_mean_size": 12.4}, "r²SCAN+rVV10 against HSE06": {"on_each_member's_sign": {"agree": 3, "disagree": 0}, "on_each_pair's_order": {"agree": 3, "disagree": 0}, "mean_difference": 0.01, "mean_absolute_difference_as_percent_of_the_mean_size": 5.5, "mean_absolute_difference_in_changes_between_members_as_percent_of_their_mean_size": 10.1}, "RPBE against HSE06": {"on_each_member's_sign": {"agree": 3, "disagree": 0}, "on_each_pair's_order": {"agree": 3, "disagree": 0}, "mean_difference": -0.1, "mean_absolute_difference_as_percent_of_the_mean_size": 14.9, "mean_absolute_difference_in_changes_between_members_as_percent_of_their_mean_size": 3.4}}}, {"quantity": "the reaction energy, in eV", "methods_and_checks": ["Plane-wave PAW DFT, with waves that fade out about a cutoff of 510 eV and end at 561, the one k-point (¼, ¼, ¼) and 0.01 eV of Gaussian smearing. A learned potential proposed each route, and r²SCAN and HSE06 each relaxed its ends and its elastic band, unless a member's note says otherwise. The other hybrids are single points on HSE06's path, and the other functionals on r²SCAN's. Each member has its own lowest route, so the partner atoms can differ, as well as what the series changes. A route has a start and an end. Each is this route's own local minimum, with the reactants or the products side by side, and their lowest form can lie well under it. A site alone was relaxed once from the clean stack's structure, with no search for lower forms. Against 10 measured activation energies of H₂'s reaction with dangling bonds and of the H's loss, with zero-point terms, HSE06 was 0.35 eV off on average (16% of their size). That missed our marks, but beat predicting no change between like cases. The others' mean misses were: HISS 0.36 eV (17%), r²SCAN 0.39 eV (18%). At the Si and Ge of a channel, its barriers counted from H₂ in the gas were on average 0.33 eV too low (21%), and its energies to free an H atom 0.48 eV too high (18%). Some of the measured barriers count from H₂ dissolved in the oxide, which could move that first error by 0.1 eV (6%) either way. Those are all in Si, SiGe, SiC or SiO₂, and no other material's, passivant's or step's energy was checked."], "members": [{"member": "HF", "note": "In HSE06 and r²SCAN the H that is given off ends bonded to Si1, and not as a free atom.", "HSE06": 0.16, "HISS": 0.17, "LC-ωPBE": 0.16, "r²SCAN": 0.02, "r²SCAN+rVV10": 0.04, "RPBE": 0.15}, {"member": "H₂", "note": "In HSE06 and r²SCAN the H that is given off ends bonded to Si7, and not as a free atom.", "HSE06": 0.64, "HISS": 0.71, "LC-ωPBE": 0.71, "r²SCAN": 0.64, "r²SCAN+rVV10": 0.66, "RPBE": 0.61}], "agreement": {"margin": 0.05, "all methods": {"on_each_member's_sign": {"agree": 1, "disagree": 0, "too_close_to_tell": 1}, "on_each_pair's_order": {"agree": 1, "disagree": 0}}, "HISS against HSE06": {"on_each_member's_sign": {"agree": 2, "disagree": 0}, "on_each_pair's_order": {"agree": 1, "disagree": 0}, "mean_difference": 0.04, "mean_absolute_difference_as_percent_of_the_mean_size": 10.0, "mean_absolute_difference_in_changes_between_members_as_percent_of_their_mean_size": 12.5}, "LC-ωPBE against HSE06": {"on_each_member's_sign": {"agree": 2, "disagree": 0}, "on_each_pair's_order": {"agree": 1, "disagree": 0}, "mean_difference": 0.035, "mean_absolute_difference_as_percent_of_the_mean_size": 8.7, "mean_absolute_difference_in_changes_between_members_as_percent_of_their_mean_size": 14.6}, "r²SCAN against HSE06": {"on_each_member's_sign": {"agree": 1, "disagree": 0, "too_close_to_tell": 1}, "on_each_pair's_order": {"agree": 1, "disagree": 0}, "mean_difference": -0.07, "mean_absolute_difference_as_percent_of_the_mean_size": 17.5, "mean_absolute_difference_in_changes_between_members_as_percent_of_their_mean_size": 29.2}, "r²SCAN+rVV10 against HSE06": {"on_each_member's_sign": {"agree": 1, "disagree": 0, "too_close_to_tell": 1}, "on_each_pair's_order": {"agree": 1, "disagree": 0}, "mean_difference": -0.05, "mean_absolute_difference_as_percent_of_the_mean_size": 17.5, "mean_absolute_difference_in_changes_between_members_as_percent_of_their_mean_size": 29.2}, "RPBE against HSE06": {"on_each_member's_sign": {"agree": 2, "disagree": 0}, "on_each_pair's_order": {"agree": 1, "disagree": 0}, "mean_difference": -0.02, "mean_absolute_difference_as_percent_of_the_mean_size": 5.0, "mean_absolute_difference_in_changes_between_members_as_percent_of_their_mean_size": 4.2}}}, {"quantity": "the top's height over the separated reactants, with the site neutral, any molecule in the gas and any carrier at the band edge of Si₀.₇₅Ge₀.₂₅, in eV", "methods_and_checks": ["Plane-wave PAW DFT, with waves that fade out about a cutoff of 510 eV and end at 561, the one k-point (¼, ¼, ¼) and 0.01 eV of Gaussian smearing. A learned potential proposed each route, and r²SCAN and HSE06 each relaxed its ends and its elastic band, unless a member's note says otherwise. The other hybrids are single points on HSE06's path, and the other functionals on r²SCAN's. Each member has its own lowest route, so the partner atoms can differ, as well as what the series changes. A route has a start and an end. Each is this route's own local minimum, with the reactants or the products side by side, and their lowest form can lie well under it. A site alone was relaxed once from the clean stack's structure, with no search for lower forms. Against 10 measured activation energies of H₂'s reaction with dangling bonds and of the H's loss, with zero-point terms, HSE06 was 0.35 eV off on average (16% of their size). That missed our marks, but beat predicting no change between like cases. The others' mean misses were: HISS 0.36 eV (17%), r²SCAN 0.39 eV (18%). At the Si and Ge of a channel, its barriers counted from H₂ in the gas were on average 0.33 eV too low (21%), and its energies to free an H atom 0.48 eV too high (18%). Some of the measured barriers count from H₂ dissolved in the oxide, which could move that first error by 0.1 eV (6%) either way. Those are all in Si, SiGe, SiC or SiO₂, and no other material's, passivant's or step's energy was checked."], "members": [{"member": "HF", "note": "In HSE06 and r²SCAN the H that is given off ends bonded to Si1, and not as a free atom.", "HSE06": 1.51, "HISS": 1.64, "LC-ωPBE": 1.76, "r²SCAN": 1.24, "r²SCAN+rVV10": 1.07, "RPBE": 1.7}, {"member": "H₂", "note": "In HSE06 and r²SCAN the H that is given off ends bonded to Si7, and not as a free atom.", "HSE06": 1.22, "HISS": 1.37, "LC-ωPBE": 1.49, "r²SCAN": 1.11, "r²SCAN+rVV10": 1.02, "RPBE": 1.34}, {"member": "H₂O", "note": "In HSE06 and r²SCAN the step between the relaxed ends differs from its name, as Si2–O232 is bonded at both ends. In HSE06 and r²SCAN the H that is given off ends bonded to Si7, and not as a free atom. In HSE06 the program warned that an end may lie above its minimum, which would make the barrier from it too low.", "HSE06": 1.17, "HISS": 1.29, "LC-ωPBE": 1.31, "r²SCAN": 0.88, "r²SCAN+rVV10": 0.67, "RPBE": 1.47}], "agreement": {"margin": 0.05, "all methods": {"on_each_member's_sign": {"agree": 3, "disagree": 0}, "on_each_pair's_order": {"agree": 1, "disagree": 1, "too_close_to_tell": 1}}, "HISS against HSE06": {"on_each_member's_sign": {"agree": 3, "disagree": 0}, "on_each_pair's_order": {"agree": 2, "disagree": 0, "too_close_to_tell": 1}, "mean_difference": 0.133, "mean_absolute_difference_as_percent_of_the_mean_size": 10.3, "mean_absolute_difference_in_changes_between_members_as_percent_of_their_mean_size": 8.8}, "LC-ωPBE against HSE06": {"on_each_member's_sign": {"agree": 3, "disagree": 0}, "on_each_pair's_order": {"agree": 2, "disagree": 0, "too_close_to_tell": 1}, "mean_difference": 0.22, "mean_absolute_difference_as_percent_of_the_mean_size": 16.9, "mean_absolute_difference_in_changes_between_members_as_percent_of_their_mean_size": 38.2}, "r²SCAN against HSE06": {"on_each_member's_sign": {"agree": 3, "disagree": 0}, "on_each_pair's_order": {"agree": 2, "disagree": 0, "too_close_to_tell": 1}, "mean_difference": -0.223, "mean_absolute_difference_as_percent_of_the_mean_size": 17.2, "mean_absolute_difference_in_changes_between_members_as_percent_of_their_mean_size": 52.9}, "r²SCAN+rVV10 against HSE06": {"on_each_member's_sign": {"agree": 3, "disagree": 0}, "on_each_pair's_order": {"agree": 1, "disagree": 0, "too_close_to_tell": 2}, "mean_difference": -0.38, "mean_absolute_difference_as_percent_of_the_mean_size": 29.2, "mean_absolute_difference_in_changes_between_members_as_percent_of_their_mean_size": 88.2}, "RPBE against HSE06": {"on_each_member's_sign": {"agree": 3, "disagree": 0}, "on_each_pair's_order": {"agree": 2, "disagree": 0, "too_close_to_tell": 1}, "mean_difference": 0.203, "mean_absolute_difference_as_percent_of_the_mean_size": 15.6, "mean_absolute_difference_in_changes_between_members_as_percent_of_their_mean_size": 52.9}}}, {"quantity": "the reaction energy between the separated reactants and products, in eV", "methods_and_checks": ["Plane-wave PAW DFT, with waves that fade out about a cutoff of 510 eV and end at 561, the one k-point (¼, ¼, ¼) and 0.01 eV of Gaussian smearing. A learned potential proposed each route, and r²SCAN and HSE06 each relaxed its ends and its elastic band, unless a member's note says otherwise. The other hybrids are single points on HSE06's path, and the other functionals on r²SCAN's. Each member has its own lowest route, so the partner atoms can differ, as well as what the series changes. A route has a start and an end. Each is this route's own local minimum, with the reactants or the products side by side, and their lowest form can lie well under it. A site alone was relaxed once from the clean stack's structure, with no search for lower forms. Against 10 measured activation energies of H₂'s reaction with dangling bonds and of the H's loss, with zero-point terms, HSE06 was 0.35 eV off on average (16% of their size). That missed our marks, but beat predicting no change between like cases. The others' mean misses were: HISS 0.36 eV (17%), r²SCAN 0.39 eV (18%). At the Si and Ge of a channel, its barriers counted from H₂ in the gas were on average 0.33 eV too low (21%), and its energies to free an H atom 0.48 eV too high (18%). Some of the measured barriers count from H₂ dissolved in the oxide, which could move that first error by 0.1 eV (6%) either way. Those are all in Si, SiGe, SiC or SiO₂, and no other material's, passivant's or step's energy was checked."], "members": [{"member": "HF", "note": "In HSE06 and r²SCAN the H that is given off ends bonded to Si1, and not as a free atom.", "HSE06": 0.65, "HISS": 0.52, "LC-ωPBE": 0.48, "r²SCAN": 0.5, "r²SCAN+rVV10": 0.41, "RPBE": 0.96}, {"member": "H₂", "note": "In HSE06 and r²SCAN the H that is given off ends bonded to Si7, and not as a free atom.", "HSE06": 1.22, "HISS": 1.14, "LC-ωPBE": 1.06, "r²SCAN": 1.33, "r²SCAN+rVV10": 1.3, "RPBE": 1.47}], "agreement": {"margin": 0.05, "all methods": {"on_each_member's_sign": {"agree": 2, "disagree": 0}, "on_each_pair's_order": {"agree": 1, "disagree": 0}}, "HISS against HSE06": {"on_each_member's_sign": {"agree": 2, "disagree": 0}, "on_each_pair's_order": {"agree": 1, "disagree": 0}, "mean_difference": -0.105, "mean_absolute_difference_as_percent_of_the_mean_size": 11.2, "mean_absolute_difference_in_changes_between_members_as_percent_of_their_mean_size": 8.8}, "LC-ωPBE against HSE06": {"on_each_member's_sign": {"agree": 2, "disagree": 0}, "on_each_pair's_order": {"agree": 1, "disagree": 0}, "mean_difference": -0.165, "mean_absolute_difference_as_percent_of_the_mean_size": 17.6, "mean_absolute_difference_in_changes_between_members_as_percent_of_their_mean_size": 1.8}, "r²SCAN against HSE06": {"on_each_member's_sign": {"agree": 2, "disagree": 0}, "on_each_pair's_order": {"agree": 1, "disagree": 0}, "mean_difference": -0.02, "mean_absolute_difference_as_percent_of_the_mean_size": 13.9, "mean_absolute_difference_in_changes_between_members_as_percent_of_their_mean_size": 45.6}, "r²SCAN+rVV10 against HSE06": {"on_each_member's_sign": {"agree": 2, "disagree": 0}, "on_each_pair's_order": {"agree": 1, "disagree": 0}, "mean_difference": -0.08, "mean_absolute_difference_as_percent_of_the_mean_size": 17.1, "mean_absolute_difference_in_changes_between_members_as_percent_of_their_mean_size": 56.1}, "RPBE against HSE06": {"on_each_member's_sign": {"agree": 2, "disagree": 0}, "on_each_pair's_order": {"agree": 1, "disagree": 0}, "mean_difference": 0.28, "mean_absolute_difference_as_percent_of_the_mean_size": 29.9, "mean_absolute_difference_in_changes_between_members_as_percent_of_their_mean_size": 10.5}}}]}